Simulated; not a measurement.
{"step": "Ti(NH2)* → Ti(NH)* + H*", "face": "TiN(100)", "about": "Part of a network of reactions for the thermal atomic layer deposition of TiN on itself. The slab was cut from the crystal at rev-vdW-DF2's lattice (a = 4.230 Å), and is 6.4 Å thick, with its lowest 50% of atoms held and N and Ti outermost. In rev-vdW-DF2 it had the lowest surface energy of 6 endings with the film's own formula, of 6 low-index faces that aren't polar, each in its smallest cell. In rev-vdW-DF2's tests of this slab with Cl, CO and an adatom, a finer k-mesh than the energies' moved an energy of adsorption by up to 0.03 eV (1.4%), a wider cell (where the site was the same) by 0.010 eV (0.5%), and more held layers by 0.12 eV (6.2%), where the percentages are of those energies' mean size. Its low work function can bring the program's warning of density in the vacuum, but 7.5 Å more vacuum moved the energies of NH₃, NH₂ and Br by under 0.001 eV (0.1% of their binding). Vibrations are taken on a rigid slab, so by the reduced mass the stretch of a bond to one of its N, other than H's, can be a quarter or more too low.", "method": "Plane-wave PAW DFT in our DFT code. rev-vdW-DF2 made the structures and vibrations, from starts that learned potentials proposed, and r²SCAN+rVV10, optB88-vdW and RPBE are single points on those structures. optB88-vdW is close kin to rev-vdW-DF2, so their agreement shows little, and RPBE has no dispersion, so it binds large fragments too weakly. A star marks what is adsorbed. Each fragment is alone in its cell on a clean face, where a film that grows is crowded and rough. Energies are electronic, with no zero-point energy unless they say so. The slab is Ti48N48, with its lowest 48 atoms held, in a cell of 1.07 nm² by 22.5 Å, with a dipole correction. Its k-mesh is 2×2 shifted for structures and 3×3 for energies, which are extrapolated from a Gaussian smearing of 0.2 eV. Each energy had a search for lower electronic states. rev-vdW-DF2's also tested for a magnet, and the other methods have spin only where it found one. Wavenumbers are with the slab held still, so by the reduced mass the stretch of a bond to one of its atoms is too low, by up to about half where that atom is much the lighter. Reactants and products are each at their lowest found, and apart, from runs that aren't among those timed here. Atoms count as bonded within 1.22 times the sum of their covalent radii plus 0.1 Å, and hollows of different stacking aren't told apart.", "search": "The learned potential PET-MAD began 18 scans and 40 guesses with the bonds half made, and refined the lowest, which it also tried at 24 other places. Another learned potential climbed from 32 copies of the lowest tops. DFT tried 2 of the lowest paths, and a lower one may exist. Moves between sites and conformers are taken to be faster than the step. One calculator jumped between all these structures, which is the likely cause of any warning on its trajectory's energy.", "known_errors": ["Against 15 barriers of small molecules on Ru, Rh, Ir and NiAl, derived from measurements (three are those of functionals that match molecular beams, one of them RPBE), the mean absolute error was 0.41 eV (46% of the mean size) in rev-vdW-DF2, 0.50 (55%) in r²SCAN+rVV10, 0.35 (39%) in optB88-vdW and 0.16 (18%) in RPBE. On average rev-vdW-DF2 put the 7 from the gas 0.56 eV (77%) too low, the 5 splittings on the surface 0.29 eV (31%) too low and the 3 recombinations 0.28 eV (22%) too high. In rev-vdW-DF2, 29 differences between them of over 0.2 eV (0.87 on average) were 58% off, and 86% had the right sign. So rev-vdW-DF2 missed our pass mark (0.2 eV and 25%, with differences under 50% off and 85% right in sign). RPBE met it. Trends between faces are barely tested. No measured case had a halogen, a precursor or a large ligand, or was on Mo or a silicide.", "In all 26 whole reactions that were checked against tabulated enthalpies (of metal halides, carbonyls and RuO₄), all four methods put the way from the gaseous precursor to the film too far uphill, by a mean 1.6 to 1.9 eV a molecule (47% to 57% of the mean size). Their spread doesn't show this error, and how it's shared among the steps is unknown.", "A random 162 steps were searched again on PET-MAD alone, about three times as hard and from another seed. In rev-vdW-DF2 its top was over 0.1 eV lower (about 14% of a typical barrier) in 24, and that much higher in 11. Only 10 of the lower ones were converged saddles that lead to the products, and those were at most 0.5 eV lower.", "As a test of the program alone, VASP made r²SCAN+rVV10 single points on the same structures for 1099 steps of smaller fragments without spin. Its barriers differed from our DFT code's by a mean 0.004 eV (0.6% of their mean size), and by at most 0.03."], "outcome": "The top is a saddle that was converged on DFT's forces, with a negative curvature along its mode. DFT relaxations from its two sides gave the structures before and after it. Those could stop at 0.05 eV/Å, so either may be a shelf and no true minimum.", "top_above_the_reactants_eV": {"rev-vdW-DF2": 0.82, "r²SCAN+rVV10": 0.92, "optB88-vdW": 0.86, "RPBE": 0.87, "range": "0.10 eV, 12% of their mean size (0.10 eV without RPBE)"}, "reaction_energy_eV": {"rev-vdW-DF2": 0.52, "r²SCAN+rVV10": 0.59, "optB88-vdW": 0.45, "RPBE": 0.52, "range": "0.14 eV, 27% of their mean size (0.14 eV without RPBE)", "signs": "agree"}, "rates": {"about": "By transition-state theory, at kT/h over the highest in free energy of the top and the two sides, with no tunnelling, diffusion or count of equivalent paths. Where two fragments meet, a constant is per site, and is to be multiplied by both coverages. The adsorbate's atoms vibrate harmonically on a rigid slab, with imaginary modes and those under 50 cm⁻¹ raised to that, which understates the entropy of what is loosely bound.", "°C": [200, 300, 400], "forward": {"rev-vdW-DF2_zero_point_change_to_the_top_eV": -0.15, "rev-vdW-DF2_prefactor_over_the_top_at_300_°C_per_s": "4.6e+12", "log10_rate_constant_per_s": {"rev-vdW-DF2": [5.5, 6.8, 7.7], "r²SCAN+rVV10": [4.4, 5.9, 6.9], "optB88-vdW": [5.1, 6.4, 7.4], "RPBE": [5.0, 6.4, 7.3], "range": [1.1, 0.9, 0.8], "range_without_RPBE": [1.1, 0.9, 0.8]}}, "backward": {"rev-vdW-DF2_zero_point_change_to_the_top_eV": 0.04, "rev-vdW-DF2_prefactor_over_the_top_at_300_°C_per_s": "2.0e+12", "log10_rate_constant_per_s": {"rev-vdW-DF2": [8.7, 9.3, 9.8], "r²SCAN+rVV10": [8.4, 9.1, 9.6], "optB88-vdW": [7.6, 8.4, 9.0], "RPBE": [8.3, 9.0, 9.5], "range": [1.1, 0.9, 0.8], "range_without_RPBE": [1.1, 0.9, 0.8]}}}, "in_rev-vdW-DF2": {"apart": {"Ti(NH2)*": "Ti to 1 N and 4 Ti; N to 1 Ti", "Ti(NH)*": "Ti to 1 N and 4 Ti; N to 1 Ti", "H*": "H to 1 Ti"}, "along_the_path": {"before": {"eV_against_the_top_on_the_structures_mesh": -0.82, "parting_N2–H3_Å": 1.03, "bonded": "Ti to 1 N and 4 Ti; N to 1 Ti"}, "top": {"eV_against_the_top_on_the_structures_mesh": 0.0, "parting_N2–H3_Å": 1.41, "bonded": "Ti to 1 N and 4 Ti; N to 1 Ti"}, "after": {"eV_against_the_top_on_the_structures_mesh": -1.33, "parting_N2–H3_Å": 2.91, "bonded": "Ti to 1 N and 4 Ti; N to 1 Ti; H to 1 Ti"}}, "at_the_top": {"bonds_to_the_slab_Å": {"Ti1–N(s)": [1.9], "Ti1–Ti(s)": [2.89, 2.89, 3.0, 3.02], "N2–Ti(s)": [2.27]}, "own_bonds_Å": {"Ti1–N2": 1.83, "Ti1–H3": 1.78, "N2–H4": 1.02}, "bader_charge_e": 0.1, "bader_charges_e": {"Ti1": 1.05, "N2": -1.22, "H3": -0.1, "H4": 0.36}, "work_function_eV": {"clean": 3.17, "with_it": 3.23}, "d_band_centre_of_the_bonded_atoms_when_clean_eV": 0.79, "moment_of_the_cell_μB": 0.8, "largest_move_of_a_slab_atom_Å": 0.16, "wavenumbers_cm-1": "1235i 115 137 189 257 332 479 650 722 868 1644 3406", "structure_Å": "Ti1 0.00 0.00 1.89; N2 0.19 -1.79 2.20; H3 -1.14 -1.37 1.99; H4 0.05 -2.70 2.66; Ti(s) -0.36 2.21 -0.11; Ti(s) 2.22 0.46 -0.11; Ti(s) -2.09 -0.40 -0.07; Ti(s) 0.50 -2.11 -0.02; N(s) 0.07 0.05 -0.01"}}, "run_times": ["a search for a fragment's poses with the learned potential PET-MAD (100 atoms): 129 s on 16 vCPUs (AMD EPYC).", "a search for a step's saddles with the learned potential PET-MAD (100 atoms): 703 s on 16 vCPUs (AMD EPYC).", "rev-vdW-DF2 search for a saddle and its ends in our DFT code, with the learned potential PET-MAD choosing the steps (100 atoms): 3,348 s on 16 vCPUs (Intel Xeon).", "rev-vdW-DF2 relaxation of a slab in our DFT code (96 atoms): 72 s on 16 vCPUs (Intel Xeon).", "rev-vdW-DF2 single point on a slab in our DFT code, with a search for lower electronic states, 3 runs (96 to 100 atoms): 50 to 1,099 s each on 16 vCPUs (AMD EPYC, Intel Xeon).", "r²SCAN+rVV10 single point on a slab in our DFT code, with a search for lower electronic states, 2 runs (96 to 100 atoms): 131 to 1,654 s each on 16 vCPUs (AMD EPYC, Intel Xeon).", "optB88-vdW single point on a slab in our DFT code, with a search for lower electronic states, 2 runs (96 to 100 atoms): 105 to 534 s each on 16 vCPUs (AMD EPYC, Intel Xeon).", "RPBE single point on a slab in our DFT code, with a search for lower electronic states, 2 runs (96 to 100 atoms): 47 to 361 s each on 16 vCPUs (AMD EPYC, Intel Xeon).", "searches for saddles and their ends with a learned potential, and not DFT (100 atoms): 25 s on one shared H100.", "rev-vdW-DF2 force constants of an adsorbate by finite differences in our DFT code (100 atoms): 817 s on 16 vCPUs (Intel Xeon)."]}